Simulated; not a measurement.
{"formula": "Mg5TeSe4", "space_group": "I-4m2", "property": "vacancy", "of": {"defect": "Se vacancy", "site": ["Se", "4f", 0, 0.5, 0.6441], "charge": 0}, "method": {"name": "r²SCAN+rVV10 supercell, relaxed in a fixed cell", "program": "dft", "known_error": "In 25 pure metals the vacancy's energy was 0.3 eV from the measured one on average and up to 1.1 eV off, and five vacancies other than O's in compounds with a gap were 0.2 to 1.1 eV too low; no alloy or metallic compound was checked, and of magnetic compounds only two oxides, whose O vacancies were 0.3 and 0.9 eV too high."}, "notes": ["It is in a supercell of 90 atoms that repeats every 12.8 Å.", "In the compound the chemical potential of Se is at most its element's, and wherever it is lower, the vacancy costs less by as much.", "Only the neutral defect was calculated, though in a crystal with a gap a charged one may cost less.", "An element's sites are numbered in the order in which the structure lists them.", "The values leave out spin–orbit coupling.", "The remaining notes are on the crystal's structure and ground state.", "The gap in r²SCAN+rVV10 is typically 20 to 30% too narrow, by our tests."], "structure": {"cell": {"a": 4.274, "c": 29.988}, "sites": [["Mg", "2a", 0, 0, 0], ["Mg", "4e", 0, 0, 0.1925], ["Mg", "4e", 0, 0, 0.4041], ["Te", "2c", 0, 0.5, 0.25], ["Se", "4f", 0, 0.5, 0.048], ["Se", "4f", 0, 0.5, 0.6441]], "relaxed_in": "r²SCAN+rVV10", "starting_structure": "a calculated one, made by putting other elements into a structure from the Materials Project or the Crystallography Open Database and relaxing it with the learned potential PET-OMat"}, "values": {"formation_energy_with_its_atom_put_in_its_element_eV": 4.55, "the_same_with_no_atom_moved_eV": 4.88, "element_as": "trigonal Se (space group P3_121)", "change_of_net_moment_muB": 0.0}, "ground_state": {"method": "r²SCAN+rVV10", "program": "dft", "energy_above_hull_meV_per_atom": 30, "magnetic_order": "none"}, "notes_on_the_results": {"notes": ["Of the sites that DFT relaxed, the cheapest is Se2.", "Relaxing moves the nearest atoms: 4 Mg by 0.29 Å inwards on average.", "The crystal's gap in r²SCAN+rVV10 is 2.49 eV, and the vacancy leaves 2.0 electrons in it, about 0.3 eV above the valence band.", "A learned potential (PET-OMat) gave DFT its first guesses, and found no other low minimum by pushing the atoms around this vacancy. From the undistorted crystal, DFT reached the same energy. Also relaxed: Se1, 0.03 eV higher (its largest move is Mg's 0.29 Å and its highest filled level lies about 0.3 eV above the valence band)."]}, "run_times": {"this_property": ["The learned potential PET-OMat, relaxations of a supercell with a vacancy (89 atoms, 2 defect positions): 50 s on 16 vCPUs (AMD EPYC).", "r²SCAN+rVV10 relaxation in a fixed cell, 4 runs (4 k-points): from 31 s (89 atoms, 4 steps) to 38 s (90 atoms, 4 steps) on 16 vCPUs (AMD EPYC), summing to 2.3 min.", "r²SCAN+rVV10 single point, 10 runs (89 atoms): from 24 s (4 k-points) to 66 s (4 k-points, spin-polarised) on 16 vCPUs (AMD EPYC), summing to 8.2 min.", "r²SCAN+rVV10 single point, 2 runs (10 atoms): 10 s (36 k-points) and 13 s (81 k-points) on 4 vCPUs (AMD EPYC).", "Together these used 3.0 vCPU-hours.", "Its runs, timed or not, include those on the perfect crystal, but not any shared ones behind its element's energy."]}}